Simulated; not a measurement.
{"formula": "SiO2", "space_group": "C2/c", "property": "doping limits", "method": {"name": "r²SCAN supercells of the charged native defects, at one k-point, corrected for their size, and set against HSE06's band edges", "program": "VASP 6.6.1, with our DFT code for the band edges and the permittivity, and pydefect 0.10.1 for the correction", "known_error": "Where two crystals' limits differed by 0.75 eV or more, the one with the lower value had reached the higher measured carrier density in 26 of 26 p-type pairs, mostly against three oxides, and 36 of 47 n-type ones, and in wide gaps the limits can be too hopeful by 0.7 eV or more."}, "notes": ["The limits are from vacancies of Si and O; interstitial Si and O; the antisites O on Si and Si on O. Net charges are in brackets, with any spin. With its electrons paired, each is taken at its usual charges, or, if it has none, at growing charges of both signs, up to one that is too great for it, and beyond 4 only as far as its ions' full charges lead. Unpaired electrons are tried where one of those states has a level for them. A listed state needn't be the defect's stable one anywhere in the gap, and at a high charge may include carriers that the host traps beside it. The supercell has 72 atoms, and its images lie 9.7 Å apart. There, at one mean-value k-point, away from Γ, VASP relaxed 78 defect structures with PBEsol, and then, with r²SCAN, each defect's best at each charge that it held. A relaxation stops, often at its first step in the second functional, once it is predicted to gain under 4 meV more in the first or 8 meV in the second, and that gain is counted. One that runs out of steps may have up to 50 meV left. The size correction (after Kumagai and Oba) uses a static permittivity of 4.2 to 4.6 by axis.", "A limit is the Fermi level at which the first of these native defects costs nothing, and says nothing of whether a dopant dissolves or is shallow.", "The remaining notes are on the crystal's structure and ground state.", "The gap in r²SCAN is typically 20 to 30% too narrow, by our tests."], "caution": "Some of these results are doubtful; see the notes after them.", "structure": {"cell": {"a": 13.786, "b": 4.867, "c": 8.708, "beta": 128.84}, "sites": [["Si", "4e", 0, 0.0317, 0.25], ["Si", "8f", 0.1666, 0.2518, 0.1533], ["O", "8f", 0.0638, 0.2249, 0.1853], ["O", "8f", 0.1059, 0.1607, 0.9315], ["O", "8f", 0.2121, 0.4331, 0.6867]], "relaxed_in": "r²SCAN", "starting_structure": "a measured one from the Crystallography Open Database"}, "values": {"host_band_gap_eV": 7.77, "p_type_limit_above_valence_band_eV": 0.26, "n_type_limit_below_conduction_band_eV": null, "growth_for_these_limits": "the best for each doping", "are_only_lower_bounds": true}, "ground_state": {"method": "r²SCAN", "program": "our DFT code", "energy_above_hull_meV_per_atom": 0, "magnetic_order": "none"}, "notes_on_the_results": {"notes": ["Aligned by the mean electrostatic potential, HSE06's valence-band top lies 0.88 eV below r²SCAN's, and its conduction-band bottom 0.30 eV above r²SCAN's, whose gap is 6.60 eV with the supercell's settings. The chemical potentials are bounded by the crystal's competing phases, calculated in our DFT code with r²SCAN at 0 K, and by O₂ at 1000 K and 1 bar, with free energies from CODATA and the NIST-JANAF tables. Any lower form of its own formula is ignored.", "p-type limit: 0.26 eV, counted from the valence-band top into the gap. With the Fermi level there, the O vacancy (2+) costs nothing. This is in the growth that favours p-type doping most, with chemical potentials, counted from the elements at 0 K, of −6.86 eV for Si and −1.10 eV for O, in equilibrium with O₂ gas at 1000 K and 1 bar.", "In that growth, with the Fermi level at the valence-band top, the formation energies, in the order in which the donors would pin it, are −0.52 eV for the O vacancy (2+), 1.61 eV for interstitial Si (4+), 3.11 eV for interstitial Si (3+, spin 1/2), 5.04 eV for Si on O (4+), 5.98 eV for Si on O (3+, spin 1/2), 8.00 eV for Si on O (2+), 4.02 eV for the O vacancy (+, spin 1/2), 8.09 eV for O on Si (2+, spin 1), 8.27 eV for O on Si (+, spin 3/2) and 11.18 eV for Si on O (+, spin 1/2). For Si on O (6+) there is only a rough estimate from PBEsol, by which it would pin the Fermi level later. Around the O vacancy (2+), one Si atom nearby moves 1.3 Å away from the site, and then has 4 O at 1.59 to 1.86 Å, while one other Si atom moves 1.1 Å away from the site.", "n-type limit: not settled, since the whole cell rearranged around one form of the Si vacancy (4−), which might pin first. The structures that did settle put it at 0.06 eV or more, counted from the conduction-band bottom into the gap. With the Fermi level at that value, interstitial O (2−) costs nothing. This is with chemical potentials, counted from the elements at 0 K, of 0.00 eV for Si and −4.53 eV for O, in equilibrium with elemental Si.", "In that growth, with the Fermi level at the conduction-band bottom, the formation energies, in the order in which the acceptors would pin it, are −0.12 eV for interstitial O (2−), 1.41 eV for Si on O (2−), 3.52 eV for Si on O (3−, spin 1/2), 4.88 eV for the Si vacancy (4−), 5.49 eV for Si on O (4−), 6.29 eV for the Si vacancy (3−, spin 1/2), 2.33 eV for Si on O (−, spin 1/2), 10.13 eV for O on Si (4−), 3.14 eV for interstitial O (−, spin 1/2), 10.93 eV for O on Si (3−, spin 1/2), 12.90 eV for O on Si (2−) and 15.74 eV for O on Si (−, spin 1/2). Where a defect costs more at a greater charge, by these energies it never takes that charge with the Fermi level in the gap. For a lower form of O on Si (4−) and O on Si (6−) there is only a rough estimate from PBEsol, by which each would pin the Fermi level later. Interstitial O (2−) has 3 Si at 1.78 to 1.88 Å, and 2 O atoms have moved 0.5 to 0.7 Å away from it.", "HSE06 often falls short in a gap this wide. DD-RSH-CAM, a hybrid whose exact exchange follows the crystal's screening in r²SCAN, puts the band edges 10.9 eV apart, by our DFT code and without spin–orbit coupling. In oxides that is often 0.5 eV or more too wide. With its edges in place of HSE06's, the same defects would give a p-type limit of 2.46 eV. That can't be trusted across so large a difference, but the limits from HSE06 are probably too hopeful.", "O on Si (4+) and O on Si (3+) are left out, since each doesn't hold that charge here, and takes electrons from the valence band or from distant atoms. Whether a defect holds a charge was tested only in PBEsol or r²SCAN, so a state that is left out might be held with the Fermi level between r²SCAN's band edge and HSE06's. The p-type limit lies beyond r²SCAN's own band edge, so such a state could pin the Fermi level sooner.", "A self-trapped hole in the perfect crystal, which isn't counted here, costs nothing with the Fermi level 0.71 eV above the valence-band top, so by this method it pins the Fermi level there first.", "Another form of this crystal is 2 meV per atom lower, so this one may be unstable to a distortion that this supercell can't hold."]}, "run_times": {"this_property": ["Our DFT code, r²SCAN single point (18 atoms, 45 k-points): 8 s on 4 vCPUs (AMD EPYC).", "Our DFT code, HSE06 single point with band energies (18 atoms, 30 k-points, bands at 1 k-point): 49 s on 16 vCPUs (AMD EPYC).", "Our DFT code, r²SCAN single point with band energies (18 atoms, 108 k-points, bands at 4 k-points): 11 s on 4 vCPUs (AMD EPYC).", "Our DFT code, r²SCAN DFPT Γ-point phonons, permittivity and Born charges with their ground state (18 atoms, 45 k-points, further k-points of its own for the field's response): 22 s on 16 vCPUs (AMD EPYC).", "pydefect, finite-size charge corrections, 103 runs: 2 to 4 s each on 4 vCPUs, summing to 4.4 min.", "Our DFT code, r²SCAN DFPT permittivity and Born charges with their ground state (18 atoms, 45 k-points, further k-points of its own for the field's response): 10 s on 16 vCPUs (AMD EPYC).", "Our DFT code, RPA@r²SCAN dielectric matrix at one q-point with its ground state (18 atoms, 3 k-points, 949 empty bands, 150 eV screening cutoff): 20 s on 16 vCPUs (AMD EPYC).", "Our DFT code, DD-RSH-CAM single point (18 atoms, 30 k-points): 44 s on 16 vCPUs (AMD EPYC).", "Our DFT code, DD-RSH-CAM's screened stand-in single point with band energies (18 atoms, 30 k-points, bands at 1 k-point): 47 s on 16 vCPUs (AMD EPYC).", "Its runs, timed or not, include those on the perfect crystal, and any on an element, but not those behind its hull of competing phases."]}}